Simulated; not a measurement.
{"formula": "LiHBrCl", "space_group": "Cm", "property": "Bader charges", "method": {"name": "r²SCAN+rVV10, with Bader's analysis of the density", "program": "our DFT code", "known_error": "In our tests on over 100 crystals, our DFT code's and VASP's mean charges of an element differed by 0.01 e in the median, and by about 0.3 e at most, in perchlorates, where our DFT code's match a calculation with all the electrons."}, "notes": ["A Bader charge is not an oxidation state: in a salt it's usually smaller, and in an alloy it also counts how the atoms share the space.", "Our own script averages the atoms' charges, and gives any maximum of the density on a bond between two like atoms of a non-metal or metalloid to those atoms.", "The remaining notes are on the crystal's structure and ground state.", "The gap of a halide in r²SCAN+rVV10 is typically 25 to 35% too narrow, by our tests."], "values": {"mean_charges_e": {"Li": 0.9, "H": 0.37, "Br": -0.82, "Cl": -0.45}, "mean_basin_volumes_Å3": {"Li": 3.8, "H": 3.8, "Br": 42.7, "Cl": 36.2}}, "structure": {"cell": {"a": 7.014, "b": 4.092, "c": 7.027, "beta": 120.37}, "sites": [["Li", "2a", 0, 0, 0], ["H", "2a", 0.2547, 0, 0.5388], ["Br", "2a", 0.2697, 0, 0.864], ["Cl", "2a", 0.3039, 0, 0.3802]], "relaxed_in": "r²SCAN+rVV10", "starting_structure": "a calculated one from the Alexandria database"}, "ground_state": {"method": "r²SCAN+rVV10", "program": "our DFT code", "energy_above_hull_meV_per_atom": 40, "magnetic_order": "none"}, "run_times": {"this_property": ["Our DFT code, r²SCAN+rVV10 single point with Bader charges (4 atoms, 459 k-points): 23 s on 4 vCPUs (Intel Xeon)."]}}